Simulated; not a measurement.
{"material": "Fd-3m MgCu₂(100) on P2₁/c Pd₇Se₂(10-1)", "family": "joints between two conductors", "design": {"substrate": "Pd7Se2", "film": "MgCu2", "fit": 1}, "method": "One abrupt interface between two stoichiometric slabs in vacuum, at 0 K, with the film strained to the substrate. Indices are on the axes of each space group's standard setting. Each crystal was relaxed beforehand in r²SCAN+rVV10 in VASP. The learned potential PET-MAD ranked its faces and endings, and with D3 chose the arrangement, and but for magnetic metals and some other magnets set the film's thinning and inner displacements and each slab's far face, which DFT holds as they are. r²SCAN+rVV10 in our DFT code (PAW, 480 eV, dipole correction) relaxed up to 6 Å on each side of the interface, and the same atoms of each slab alone, for up to three pairs of endings. The values are those of the pair with the highest work of separation less the cost of its two cuts, which is the potential's less what the bare slabs gain in DFT.", "check_against_measurements": {"summary": "The works were compared with published values for 30 pairs. The 6 pairs of solid elements, whose values rest on estimated surface energies, were 0.27 J/m² off (root mean square), but the 24 of a metal on a carbide, nitride or boride, mostly measured as liquid drops and then raised by 28% (the median by which the solid metals' calculated surface energies exceed their liquids' measured surface tensions), were 1.3 J/m² too high on average, and their differences hardly beat predicting none (1.15 against 1.26 J/m²). The work functions of 41 faces, nearly all of elements, were 0.31 eV off, and 0.11 eV too low on average. Works between other compounds, and the distance, are unchecked. About a fifth of the library was added after this comparison: most of its magnets, ordered alloys and semimetals, every crystal of over 24 atoms, and those with Pr, Nd or a noble gas.", "properties": {"work of separation": {"bar": "missed, with an error in a change of 1.18 J/m², against a bar of 0.45 and 1.44 for predicting no change", "least_change_taken_as_resolved": "1.45 J/m²"}, "contact potential": {"bar": "missed, with an error in a change of 0.41 eV, against a bar of 0.30 and 0.82 for predicting no change", "least_change_taken_as_resolved": "0.45 eV"}}}, "warnings": ["Nothing tests how far the two crystals would react in time, or whether this interface could be grown. Other faces, endings or oxygen contents can give very different values."], "caution": "Some of these results are doubtful; see the notes after them.", "substrate": {"formula": "Pd7Se2", "space_group": "P2_1/c", "lattice_lengths_A": [5.568, 5.364, 9.458], "face": "(10-1)", "cells_in_the_ending": 1, "outer_planes_before_relaxing": "Pd, Se at 0.5 Å, Pd₃ at 1.0 Å, Pd₃ at 1.4 Å", "on_the_relaxed_bare_face": "each element's outermost atom lies at a depth of 0.0 Å for Pd and 0.1 Å for Se", "bare_work_function_eV": 5.03}, "film": {"formula": "MgCu2", "space_group": "Fd-3m", "lattice_lengths_A": [6.94, 6.94, 6.94], "face": "(100)", "cells_in_the_ending": 1, "outer_planes_before_relaxing": "Mg, Cu₂ at 0.9 Å, Mg at 1.7 Å, Cu₂ at 2.6 Å", "on_the_relaxed_bare_face": "each element's outermost atom lies at a depth of 0.0 Å for Mg and 0.8 Å for Cu", "note": "The lattice lengths are the unstrained crystal's, and the bare levels the strained film's.", "bare_work_function_eV": 3.7}, "fit": "5 cells of MgCu₂(100) on 2 of Pd₇Se₂(10-1), with [031] along [101], in 114.4 Å² and 195 atoms; the film is strained by −2.2% and −2.8% in the plane and +2.6% along its normal", "values": {"work_of_separation_J_per_m2": 3.06, "shortest_distance_across_A": 2.37, "contact_potential_eV": -1.33}, "standard_errors": {"contact_potential_eV": 0.32}, "definitions": {"work_of_separation_J_per_m2": "The energy to part the interface into two relaxed slabs, with the film still strained.", "shortest_distance_across_A": "The shortest distance between an atom of the substrate and one of the film.", "contact_potential_eV": "The film's work function less the substrate's, on the bare faces that join.", "standard_errors": "Rough allowances for tied endings, a field in a slab, charge in r²SCAN's bands or a semimetal's gap on the k-mesh. They aren't statistical, and leave out the method's own error."}, "search": ["the learned potential PET-MAD, with D3's dispersion, relaxed 96 placings of 6 pairs of endings, and has a work of separation of 3.36 J/m² for this one", "Pd₇Se₂ ends, before relaxing and in one cell of its face, in Pd, Se at 0.5 Å, Pd₃ at 1.0 Å, Pd₃ at 1.4 Å", "MgCu₂ ends, before relaxing and in one cell of its face, in Mg, Cu₂ at 0.9 Å, Mg at 1.7 Å, Cu₂ at 2.6 Å"], "other_endings": ["in the same DFT with MgCu₂ ending in Cu₂, Mg at 0.9 Å, Cu₂ at 1.7 Å, Mg at 2.6 Å, which ranks 0.00 J/m² behind: contact potential −0.69 eV and work of separation 3.06 J/m², with a bare work function of 4.34 eV for MgCu₂ and Cu–Se nearest across (its joined cell's furthest atom, of Pd, moved 1.59 Å; less sure, for a rearranged joined cell)", "in the same DFT with Pd₇Se₂ ending in Se, Pd₃ at 0.5 Å, Pd₃ at 0.9 Å, Se at 1.4 Å, which ranks 0.21 J/m² behind: contact potential −1.36 eV and work of separation 2.85 J/m², with a bare work function of 5.06 eV for Pd₇Se₂ and Mg–Pd nearest across (its joined cell's furthest atom, of Pd, moved 1.17 Å)", "another pair of endings ties with the first, in this ranking or in the potential's alone, so its values could have come first"], "bonding": "shortest distance across 2.37 Å (Cu–Se, the film's atom first); contacts within 1.17 times their covalent radii and 0.7 Å of both atoms' shortest: Cu–Se 1.7 per nm² at 2.37–2.80 Å, Cu–Pd 18.4 per nm² at 2.49–2.96 Å, Mg–Se 3.5 per nm² at 2.51–3.01 Å, Mg–Pd 24.5 per nm² at 2.53–3.19 Å", "structure": {"cell_A": [[0.0, 10.662, 0.0], [-10.728, 0.0, 0.0], [0.0, 0.0, 38.4]], "symbols": "Se Pd Pd Pd Pd Pd Pd Se Pd Se Pd Pd Pd Pd Pd Pd Se Pd Se Pd Pd Pd Pd Pd Pd Se Pd Se Pd Pd Pd Pd Pd Pd Se Pd Se Pd Pd Pd Pd Pd Pd Se Pd Se Pd Pd Pd Pd Pd Pd Se Pd Se Pd Pd Pd Pd Pd Pd Se Pd Se Pd Pd Pd Pd Pd Pd Se Pd Se Pd Pd Pd Pd Pd Pd Se Pd Se Pd Pd Pd Pd Pd Pd Se Pd Cu Cu Mg Cu Cu Mg Cu Cu Mg Cu Cu Mg Cu Cu Mg Cu Cu Mg Cu Cu Mg Cu Cu Mg Cu Cu Mg Cu Cu Mg Cu Cu Mg Cu Cu Mg Cu Cu Mg Cu Cu Mg Cu Cu Mg Cu Cu Mg Cu Cu Mg Cu Cu Mg Cu Cu Mg Cu Cu Mg Cu Cu Mg Cu Cu Mg Cu Cu Mg Cu Cu Mg Cu Cu Mg Cu Cu Mg Cu Cu Mg Cu Cu Mg Cu Cu Mg Cu Cu Mg Cu Cu Mg Cu Cu Mg Cu Cu Mg Cu Cu Mg Cu Cu Mg", "substrate_atoms": 90, "positions_from_the_learned_potential_A": [[-1.46, 5.78, 7.37], [-0.44, 3.08, 7.94], [-0.81, 0.15, 7.95], [-3.32, 7.18, 8.12], [-0.63, 8.04, 8.33], [-3.08, 4.17, 8.23], [-3.36, 1.36, 8.51], [-4.03, 9.57, 8.18], [-5.27, 5.48, 9.22], [-1.24, 1.71, 9.75], [-2.41, 9.52, 10.06], [-2.06, 6.74, 10.44], [-4.51, 2.97, 10.42], [-1.83, 3.95, 10.68], [-5.03, 10.63, 10.55], [-4.72, 7.83, 10.9], [-3.89, 5.25, 11.22], [-2.71, 1.37, 11.69], [-1.41, 8.42, 12.15], [-0.53, 5.65, 12.6], [-0.43, 2.8, 12.8], [-3.52, 9.56, 12.8], [-0.84, 10.62, 13.09], [-3.11, 6.71, 13.1], [-3.21, 3.86, 13.29], [-4.15, 1.17, 13.7], [-5.37, 8.06, 14.19], [-1.24, 4.4, 14.6], [-2.09, 1.66, 14.94], [-2.44, 9.39, 15.25], [-4.47, 5.54, 15.16], [-1.99, 6.55, 15.63], [-5.0, 2.75, 15.57], [-4.93, 10.47, 15.8], [-4.16, 7.78, 16.37], [-2.48, 4.0, 16.64], [-1.42, 0.27, 16.98], [-0.68, 8.33, 17.08], [-0.62, 5.84, 18.13], [-3.49, 1.47, 17.42], [-1.01, 2.12, 18.91], [-3.02, 9.28, 18.12], [-3.26, 6.52, 18.79], [-3.99, 3.84, 18.48], [-5.27, 10.5, 18.91], [-6.82, 5.78, 7.37], [-5.8, 3.08, 7.94], [-6.18, 0.15, 7.95], [-8.69, 7.18, 8.12], [-6.0, 8.04, 8.33], [-8.44, 4.17, 8.23], [-8.73, 1.36, 8.51], [-9.39, 9.57, 8.18], [-10.64, 5.48, 9.22], [-6.6, 1.71, 9.75], [-7.77, 9.52, 10.06], [-7.42, 6.74, 10.44], [-9.88, 2.97, 10.42], [-7.19, 3.95, 10.68], [-10.4, 10.63, 10.55], [-10.09, 7.83, 10.9], [-9.26, 5.25, 11.22], [-8.07, 1.37, 11.69], [-6.78, 8.42, 12.15], [-5.9, 5.65, 12.6], [-5.8, 2.8, 12.8], [-8.89, 9.56, 12.8], [-6.21, 10.62, 13.09], [-8.48, 6.71, 13.1], [-8.58, 3.86, 13.29], [-9.5, 1.14, 13.6], [-0.07, 8.05, 14.18], [-6.57, 4.39, 14.61], [-7.5, 1.57, 15.0], [-7.53, 9.38, 15.27], [-9.91, 5.58, 15.36], [-7.21, 6.55, 15.67], [-10.22, 2.62, 15.42], [-10.04, 10.5, 15.78], [-9.22, 7.87, 16.09], [-7.91, 3.88, 16.55], [-6.99, 0.35, 17.13], [-6.17, 7.87, 18.06], [-5.71, 5.17, 17.49], [-8.89, 1.69, 18.07], [-6.11, 2.44, 18.26], [-9.1, 7.75, 18.56], [-7.97, 5.24, 19.03], [-10.19, 3.82, 17.5], [-10.4, 10.14, 18.78], [-4.53, 1.11, 31.03], [-6.62, 0.07, 31.03], [-4.51, 9.12, 30.35], [-6.12, 6.99, 29.36], [-7.19, 9.11, 29.36], [-5.58, 0.58, 28.49], [-5.58, 8.58, 27.62], [-3.43, 9.65, 27.62], [-7.73, 10.18, 26.72], [-5.04, 10.18, 25.86], [-3.97, 8.05, 25.86], [-6.65, 8.05, 24.98], [-4.52, 1.1, 24.11], [-6.66, 0.04, 24.07], [-4.51, 9.11, 23.22], [-6.09, 7.0, 22.37], [-7.2, 9.09, 22.28], [-5.68, 0.54, 21.45], [-5.54, 8.53, 20.51], [-3.47, 9.63, 20.6], [-7.81, 9.99, 19.48], [-0.24, 3.24, 31.03], [-2.33, 2.2, 31.03], [-0.22, 0.59, 30.35], [-1.83, 9.12, 29.36], [-2.9, 0.58, 29.36], [-1.29, 2.72, 28.49], [-1.29, 0.05, 27.62], [-9.87, 1.12, 27.62], [-3.43, 1.65, 26.72], [-0.75, 1.65, 25.86], [-10.41, 10.18, 25.86], [-2.36, 10.17, 24.98], [-0.21, 3.23, 24.11], [-2.37, 2.17, 24.12], [-0.2, 0.55, 23.22], [-1.8, 9.11, 22.31], [-2.91, 0.55, 22.38], [-1.32, 2.7, 21.57], [-1.33, 0.1, 20.58], [-9.9, 1.16, 20.58], [-3.49, 1.59, 19.94], [-2.39, 7.5, 31.03], [-4.48, 6.46, 31.03], [-2.36, 4.85, 30.35], [-3.97, 2.72, 29.36], [-5.04, 4.85, 29.36], [-3.43, 6.98, 28.49], [-3.43, 4.32, 27.62], [-1.29, 5.38, 27.62], [-5.58, 5.91, 26.72], [-2.9, 5.91, 25.86], [-1.82, 3.78, 25.86], [-4.51, 3.78, 24.99], [-2.35, 7.52, 24.09], [-4.5, 6.46, 24.13], [-2.37, 4.86, 23.24], [-3.99, 2.71, 22.38], [-5.05, 4.84, 22.42], [-3.39, 7.01, 21.49], [-3.41, 4.39, 20.7], [-1.33, 5.41, 20.54], [-5.6, 5.95, 19.9], [-8.83, 9.64, 31.03], [-0.19, 8.6, 31.03], [-8.8, 6.98, 30.35], [-10.41, 4.85, 29.36], [-0.75, 6.98, 29.36], [-9.87, 9.11, 28.49], [-9.87, 6.45, 27.62], [-7.73, 7.51, 27.62], [-1.29, 8.05, 26.72], [-9.33, 8.05, 25.86], [-8.26, 5.91, 25.86], [-0.21, 5.92, 24.98], [-8.8, 9.65, 24.07], [-0.21, 8.58, 24.09], [-8.8, 7.0, 23.22], [-10.45, 4.85, 22.37], [-0.71, 6.99, 22.32], [-9.84, 9.1, 21.37], [-9.84, 6.38, 20.55], [-7.67, 7.41, 20.56], [-1.21, 8.03, 19.66], [-6.68, 5.37, 31.03], [-8.77, 4.33, 31.03], [-6.65, 2.72, 30.35], [-8.26, 0.59, 29.36], [-9.34, 2.71, 29.36], [-7.73, 4.85, 28.49], [-7.72, 2.18, 27.62], [-5.58, 3.25, 27.62], [-9.87, 3.78, 26.72], [-7.19, 3.78, 25.86], [-6.12, 1.65, 25.86], [-8.8, 1.64, 24.97], [-6.66, 5.4, 24.12], [-8.81, 4.32, 24.11], [-6.65, 2.69, 23.24], [-8.26, 0.58, 22.27], [-9.3, 2.7, 22.37], [-7.72, 4.83, 21.6], [-7.73, 2.22, 20.41], [-5.66, 3.26, 20.67], [-9.9, 3.77, 20.0]], "relaxed_positions_A": [[-1.46, 5.78, 7.37], [-0.44, 3.08, 7.94], [-0.81, 0.15, 7.95], [-3.32, 7.18, 8.12], [-0.63, 8.04, 8.33], [-3.08, 4.17, 8.23], [-3.36, 1.36, 8.51], [-4.03, 9.57, 8.18], [-5.27, 5.48, 9.22], [-1.24, 1.71, 9.75], [-2.41, 9.52, 10.06], [-2.06, 6.74, 10.44], [-4.51, 2.97, 10.42], [-1.83, 3.95, 10.68], [-5.03, 10.63, 10.55], [-4.72, 7.83, 10.9], [-3.89, 5.25, 11.22], [-2.71, 1.37, 11.69], [-1.41, 8.42, 12.15], [-0.53, 5.65, 12.6], [-0.43, 2.8, 12.8], [-3.52, 9.56, 12.8], [-0.84, 10.62, 13.09], [-3.11, 6.71, 13.1], [-3.21, 3.86, 13.29], [-4.16, 1.18, 13.67], [-5.34, 8.07, 14.19], [-1.22, 4.39, 14.6], [-2.14, 1.64, 14.95], [-2.45, 9.41, 15.26], [-4.48, 5.52, 15.17], [-1.99, 6.58, 15.58], [-5.04, 2.73, 15.59], [-4.94, 10.52, 15.75], [-4.14, 7.75, 16.37], [-2.51, 4.03, 16.62], [-1.45, 0.26, 16.98], [-0.67, 8.35, 17.07], [-0.61, 5.85, 18.09], [-3.49, 1.5, 17.45], [-1.01, 2.05, 18.99], [-3.05, 9.27, 18.11], [-3.26, 6.51, 18.82], [-4.0, 3.84, 18.49], [-5.26, 10.54, 18.97], [-6.82, 5.78, 7.37], [-5.8, 3.08, 7.94], [-6.18, 0.15, 7.95], [-8.69, 7.18, 8.12], [-6.0, 8.04, 8.33], [-8.44, 4.17, 8.23], [-8.73, 1.36, 8.51], [-9.39, 9.57, 8.18], [-10.64, 5.48, 9.22], [-6.6, 1.71, 9.75], [-7.77, 9.52, 10.06], [-7.42, 6.74, 10.44], [-9.88, 2.97, 10.42], [-7.19, 3.95, 10.68], [-10.4, 10.63, 10.55], [-10.09, 7.83, 10.9], [-9.26, 5.25, 11.22], [-8.07, 1.37, 11.69], [-6.78, 8.42, 12.15], [-5.9, 5.65, 12.6], [-5.8, 2.8, 12.8], [-8.89, 9.56, 12.8], [-6.21, 10.62, 13.09], [-8.48, 6.71, 13.1], [-8.58, 3.86, 13.29], [-9.49, 1.14, 13.6], [-0.04, 8.07, 14.18], [-6.6, 4.36, 14.64], [-7.54, 1.53, 15.07], [-7.53, 9.38, 15.24], [-9.92, 5.62, 15.37], [-7.18, 6.57, 15.62], [-10.27, 2.62, 15.4], [-10.02, 10.52, 15.8], [-9.2, 7.88, 16.13], [-8.01, 3.94, 16.57], [-6.97, 0.31, 17.17], [-6.18, 7.88, 18.13], [-5.73, 5.17, 17.49], [-8.89, 1.67, 18.05], [-6.14, 2.46, 18.23], [-9.12, 7.77, 18.62], [-7.97, 5.32, 19.03], [-10.31, 3.74, 17.52], [-10.42, 10.16, 18.79], [-4.52, 1.1, 31.14], [-6.61, 0.06, 31.14], [-4.5, 9.11, 30.46], [-6.11, 6.98, 29.47], [-7.18, 9.11, 29.47], [-5.57, 0.58, 28.59], [-5.57, 8.58, 27.72], [-3.42, 9.64, 27.72], [-7.71, 10.17, 26.83], [-5.03, 10.17, 25.97], [-3.96, 8.04, 25.97], [-6.64, 8.05, 25.06], [-4.5, 1.11, 24.19], [-6.65, 0.05, 24.16], [-4.5, 9.1, 23.27], [-6.08, 7.0, 22.43], [-7.19, 9.09, 22.37], [-5.67, 0.54, 21.5], [-5.55, 8.57, 20.57], [-3.44, 9.62, 20.63], [-7.82, 9.99, 19.52], [-0.23, 3.24, 31.14], [-2.32, 2.2, 31.14], [-0.2, 0.58, 30.46], [-1.81, 9.11, 29.47], [-2.89, 0.58, 29.47], [-1.28, 2.71, 28.59], [-1.27, 0.05, 27.72], [-9.86, 1.11, 27.72], [-3.42, 1.64, 26.83], [-0.74, 1.64, 25.97], [-10.4, 10.17, 25.97], [-2.35, 10.17, 25.06], [-0.2, 3.23, 24.18], [-2.35, 2.18, 24.2], [-0.19, 0.55, 23.26], [-1.81, 9.1, 22.39], [-2.9, 0.55, 22.45], [-1.3, 2.71, 21.6], [-1.3, 0.08, 20.66], [-9.87, 1.15, 20.61], [-3.46, 1.58, 19.98], [-2.38, 7.5, 31.14], [-4.47, 6.46, 31.14], [-2.35, 4.85, 30.46], [-3.96, 2.72, 29.47], [-5.03, 4.84, 29.47], [-3.42, 6.98, 28.59], [-3.42, 4.31, 27.72], [-1.28, 5.38, 27.72], [-5.57, 5.91, 26.83], [-2.89, 5.91, 25.97], [-1.81, 3.78, 25.97], [-4.5, 3.78, 25.07], [-2.34, 7.5, 24.17], [-4.49, 6.45, 24.21], [-2.35, 4.86, 23.28], [-3.98, 2.71, 22.43], [-5.03, 4.84, 22.45], [-3.38, 7.01, 21.51], [-3.4, 4.39, 20.72], [-1.32, 5.44, 20.54], [-5.59, 5.97, 19.92], [-8.81, 9.63, 31.14], [-0.17, 8.59, 31.14], [-8.79, 6.98, 30.46], [-10.4, 4.85, 29.47], [-0.74, 6.97, 29.47], [-9.86, 9.11, 28.59], [-9.86, 6.45, 27.72], [-7.71, 7.51, 27.72], [-1.28, 8.04, 26.83], [-9.32, 8.04, 25.97], [-8.25, 5.91, 25.97], [-0.2, 5.91, 25.05], [-8.79, 9.65, 24.16], [-0.2, 8.58, 24.18], [-8.79, 7.0, 23.26], [-10.44, 4.84, 22.4], [-0.7, 6.99, 22.38], [-9.84, 9.1, 21.39], [-9.83, 6.38, 20.59], [-7.67, 7.43, 20.62], [-1.2, 8.04, 19.65], [-6.67, 5.37, 31.14], [-8.76, 4.33, 31.14], [-6.64, 2.72, 30.46], [-8.25, 0.58, 29.47], [-9.32, 2.71, 29.47], [-7.71, 4.84, 28.59], [-7.71, 2.18, 27.72], [-5.57, 3.24, 27.72], [-9.86, 3.78, 26.83], [-7.18, 3.78, 25.97], [-6.1, 1.64, 25.97], [-8.78, 1.64, 25.05], [-6.65, 5.39, 24.2], [-8.79, 4.32, 24.18], [-6.64, 2.69, 23.27], [-8.26, 0.57, 22.32], [-9.28, 2.69, 22.41], [-7.71, 4.83, 21.61], [-7.71, 2.18, 20.41], [-5.64, 3.25, 20.68], [-9.87, 3.76, 19.99]], "largest_force_eV_per_A": 0.047}, "notes_on_the_results": {"warnings": ["The joined cell has rearranged, moving an atom of Pd in Pd₇Se₂ by 1.8 Å, and another search could end elsewhere."]}, "run_times": ["structure search with the learned potential PET-MAD and D3 (195 atoms): 862 s on 16 vCPUs (AMD EPYC).", "r²SCAN+rVV10 relaxation of a slab in our DFT code, 7 runs (90 to 195 atoms): 127 to 1,273 s each on 16 vCPUs (AMD EPYC, Intel Xeon).", "r²SCAN+rVV10 single point of a slab in our DFT code, 3 runs (195 atoms): 467 to 563 s each on 60 vCPUs (AMD EPYC, Intel Xeon).", "r²SCAN+rVV10 single point of a slab in our DFT code, 4 runs (90 to 105 atoms): 147 to 266 s each on 16 vCPUs (AMD EPYC, Intel Xeon)."]}